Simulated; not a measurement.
{"formula": "LiMnO2", "space_group": "I4_1/amd", "property": "relaxed structure and formation energy", "method": {"name": "r²SCAN+U (U = 1.7 eV on Mn)", "program": "dft", "known_error": "On oxides and halides with a U in our tests, it missed measured formation enthalpies by 0.03 eV per atom and volumes by 1% on average. Its competing phases and elements may have used one too. Put on one zero, their energies agreed within 0.13 meV per atom in nine of ten, but about one magnetic run in fifty ended in another state."}, "notes": ["A learned potential took the relaxation's first steps, and DFT finished it. No distortion of lower symmetry was looked for, except any that an order of spins or orbitals brings, so the crystal may be unstable against one.", "The hull is built from a list of measured and predicted phases of these elements, in the same method. Most of those were relaxed by a learned potential and then loosely by DFT, which in a few left the potential's cell as it was.", "The energies of the metals with a U, and of O₂, F₂ and Cl₂, each have a shift that is fitted to measured formation enthalpies.", "The formation energy is relative to bcc Li, Mn's fitted energy and O₂'s fitted energy.", "A real form can lie above another if it is made at high pressure or temperature. DFT can also misrank two forms, as r²SCAN puts rutile above anatase, and hcp Co above bcc.", "In our tests on oxides, the gap in r²SCAN with a U missed measured ones by 0.5 eV on average, and was about as often too wide as too narrow.", "r²SCAN+U can choose the wrong magnetic order, or give one to a crystal that really has none."], "caution": "Some of these results are doubtful; see the notes after them.", "values": {"formation_energy_eV_per_atom": -2.16, "energy_above_hull_meV_per_atom": 17, "band_gap_eV": 1.91, "gap_is_direct": false, "least_direct_gap_eV": 1.92, "density_g_per_cm3": 4.22, "volume_Å3_per_atom": 9.24, "magnetic_order": "antiferromagnetic", "kind_of_order_is_decided_in_this_method": true, "net_moment_μB_per_formula_unit": 0.0, "dimensions_of_bonding": 3, "is_polar": false, "nearest_neighbours_Å": {"Mn–O": 1.93, "Li–O": 2.08}, "neighbours": {"Li": "6 O (4 at 2.08 and 2 at 2.31 Å) [LiO₆ octahedron, uneven bonds, angles 86 to 94°]", "Mn": "6 O (4 at 1.93 and 2 at 2.32 Å) [MnO₆ octahedron, uneven bonds, angles 86 to 94°]", "O": "3 Mn (2 at 1.93 and 1 at 2.32 Å) and 3 Li (2 at 2.08 and 1 at 2.31 Å)"}, "shortest_distances_of_other_pairs_Å": {"Li–Li": 2.83, "Li–Mn": 2.83, "Mn–Mn": 2.83}, "lowest_mixture_of_other_formulas": [{"formula": "Li2MnO3", "space_group": "C2/m", "share_of_atoms": 0.75, "formation_energy_eV_per_atom": -2.198, "structure_is_from": "the Materials Project"}, {"formula": "MnO", "space_group": "Fm-3m", "share_of_atoms": 0.25, "formation_energy_eV_per_atom": -1.97, "structure_is_from": "the Materials Project"}], "energy_above_that_mixture_meV_per_atom": -19}, "measured": ["Measured at an unlisted temperature: a = 5.650 Å and c = 9.242 Å (Materials Research Bulletin 18, 1375, 1983; COD 1513963). The relaxed volume is 0.2% larger. In the measured cell, the relaxed fractional coordinates put every atom within 0.02 Å of its measured place.", "The measured enthalpy of formation is −2.167 eV per atom, taken here to be of the form with space group I4_1/amd (quoted by Eckhoff et al., arXiv:2001.10975, 2020).", "A measured enthalpy of formation is usually for about 298 K, and from the elements in their standard states. It includes zero-point motion and the heat that the compound and its elements take up from 0 K, which a calculated formation energy leaves out.", "Measured on LiMnO2 (orthorhombic, Pmmn): density 4.2 g/cm³.", "Measured: formation enthalpy -836.3 kJ/mol.", "Measured: formation enthalpy -836.3 kJ/mol, or -2.167 eV per atom.", "Measured: volume 9.22 Å³/atom (diffraction)."], "structure": {"origin_choice": 2, "cell": {"a": 5.656, "c": 9.241}, "sites": [["Li", "8c", 0, 0, 0], ["Mn", "8d", 0, 0, 0.5], ["O", "16h", 0, 0.0187, 0.2494]], "relaxed_in": "r²SCAN+U (U = 1.7 eV on Mn)", "before_relaxation": {"source": "a measured one from the Crystallography Open Database", "space_group": "I4_1/amd", "origin_choice": 2, "cell": {"a": 5.65, "c": 9.242}, "sites": [["Li", "8c", 0, 0, 0], ["Mn", "8d", 0, 0, 0.5], ["O", "16h", 0, 0.017, 0.248]]}}, "notes_on_the_results": {"notes": ["Through its 6 O, Li shares edges with 6 Li and 6 Mn, and corners with 6 Mn. Through its 6 O, Mn shares edges with 6 Li and 6 Mn, and corners with 6 Li.", "The crystal lies 17 meV per atom above another structure of this formula, one built by analogy with a form of LiDyO₂, in space group P2_1/c. That structure has a formation energy of −2.177 eV per atom and 9.0 Å³ per atom, and is listed with 16 atoms in its primitive cell. On its own mesh of k-points, that structure's gap is 1.6 eV in r²SCAN+U (a full calculation may find another magnetic order, and a gap that differs by about 1 eV).", "The relaxed crystal is itself among the listed phases, one from the Materials Project, and the Materials Project or the COD lists a sample in its space group.", "In its magnetic order, a distortion strains the crystal by up to 0.2%, which is averaged out in the structure that is given.", "Occupations of the d shells' natural orbitals, out of 1 for each spin, with U = 1.7 eV on Mn: Mn, majority 1.00 × 3, 0.98, 0.46 and minority 0.26, 0.14, 0.10, 0.08 × 2.", "The electrons with a U may settle in several states, and this is the lowest that a search found in this cell.", "The band gap is indirect, from the zone-boundary point k = (0.5, 0.5, 0) to a point near k = (0.54, 0.46, 0.33). At their nearest, the two edges' k-points lie 0.24 Å⁻¹ apart. The least direct gap lies at the zone-boundary point k = (0.5, 0.5, 0). Here k is in the reciprocal axes of the conventional cell."]}, "run_times": {"relaxation_and_ground_state": ["r²SCAN+U single point, 14 runs (spin-polarised): from 8 s (16 atoms, 75 k-points) to 20 s (32 atoms, 32 k-points, light settings) on 4 vCPUs (AMD EPYC), summing to 3.1 min.", "r²SCAN+U single point (16 atoms, 245 k-points, spin-polarised): 13 s on 16 vCPUs (AMD EPYC).", "r²SCAN+U search for the lowest filling of the orbitals, 2 runs (16 atoms, 16 k-points, spin-polarised, light settings): 7 to 15 s each on 4 vCPUs (AMD EPYC).", "r²SCAN+U relaxation, 2 runs (16 atoms, 75 k-points, spin-polarised): 10 s (7 steps) and 11 s (6 steps) on 16 vCPUs (AMD EPYC).", "r²SCAN+U single point with band energies, 3 runs (16 atoms, 245 k-points, spin-polarised): from 11 s (bands at 17 k-points) to 17 s (bands at 137 k-points) on 16 vCPUs (AMD EPYC), summing to 41 s.", "Together these used 34 vCPU-minutes."]}}